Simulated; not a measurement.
{"formula": "CuGeO3", "space_group": "P2_1/c", "property": "electronic permittivity and Born charges", "method": {"name": "HSE06 perturbation theory, with the ions held, on the structure from r²SCAN, in its magnetic order", "program": "dft", "known_error": "In our tests of HSE06 on 15 magnetic insulators, beside four in which it gave no value or didn't finish, the electronic permittivity was typically 6% from the measured one, and no crystal's mean error was much over 10%, except in two compounds of Eu, whose values were 20 and 51% too high."}, "notes": ["The indices and the reflectance, at normal incidence, hold well below the gap and above the vibrations, and the polarisability is by Clausius and Mossotti's relation. A single permittivity is a mean over directions, and the single index and the reflectance follow from the mean electronic permittivity. The principal indices are listed lowest first, and the birefringence is their spread.", "Tensors have x along a and y in the plane of a and b, and a Born tensor is that of the atom at its site's listed position, with a row for each direction of the field. An element's sites are numbered in the structure's order.", "The structure's stability wasn't tested in HSE06.", "The remaining notes are on the crystal's structure and ground state.", "A real form can lie above another if it is made at high pressure or temperature. DFT can also misrank two forms, as r²SCAN puts rutile above anatase, and hcp Co above bcc.", "r²SCAN can choose the wrong magnetic order, or give one to a crystal that really has none."], "caution": "Some of these results are doubtful; see the notes after them.", "values": {"electronic_permittivity": 4.11, "refractive_index": 2.03, "principal_refractive_indices": [1.985, 2.005, 2.088], "birefringence": 0.103, "reflectance_below_the_gap": 0.115, "electronic_polarisability_Å3_per_formula_unit": 6.2, "electronic_permittivity_tensor": [[4.16, 0, 0.17], [0, 3.94, 0], [0.17, 0, 4.22]], "born_charges_e": [{"site": "Cu1", "mean": 2.13, "tensor": [[2.34, -0.42, 0.39], [-0.48, 1.84, 0.3], [0.29, 0.3, 2.21]]}, {"site": "Cu2", "mean": 2.04, "tensor": [[2.37, 0.2, -0.01], [0.16, 1.45, -0.26], [0.08, -0.22, 2.3]]}, {"site": "Ge", "mean": 3.92, "tensor": [[3.53, -0.44, 0.03], [-0.26, 4.4, -0.24], [0.03, -0.13, 3.82]]}, {"site": "O1", "mean": -1.87, "tensor": [[-2.12, -0.36, 0], [-0.43, -1.6, 0.03], [0, -0.02, -1.91]]}, {"site": "O2", "mean": -2.06, "tensor": [[-1.87, -0.26, 0.05], [-0.3, -1.83, -0.3], [0.08, -0.29, -2.48]]}, {"site": "O3", "mean": -2.07, "tensor": [[-1.9, -0.04, -0.27], [-0.19, -2.61, 0.02], [-0.29, -0.04, -1.69]]}]}, "measured": ["Measured on CuGeO3 (Pmma): electronic permittivity 3.5 (along x, axis labelled x in source).", "Measured on CuGeO3 (Pmma): electronic permittivity 3 (along y).", "Measured on CuGeO3 (Pmma): electronic permittivity 3 (along y, axis labelled y in source)."], "structure": {"cell": {"a": 4.854, "b": 6.745, "c": 6.254, "beta": 93.64}, "sites": [["Cu", "2a", 0, 0, 0], ["Cu", "2c", 0, 0, 0.5], ["Ge", "4e", 0.4966, 0.2026, 0.2534], ["O", "4e", 0.1517, 0.1133, 0.2541], ["O", "4e", 0.3286, 0.697, 0.5004], ["O", "4e", 0.3421, 0.0449, 0.6837]], "relaxed_in": "r²SCAN", "starting_structure": "a calculated one from the Materials Project"}, "ground_state": {"method": "r²SCAN", "program": "dft", "energy_above_hull_meV_per_atom": 80, "magnetic_order": "antiferromagnetic", "kind_of_order_is_decided_in_this_method": false}, "notes_on_the_results": {"notes": ["Where the gap without exact exchange is narrow or closed, as it is here, HSE06's electronic permittivity can be far off.", "The remaining notes are on the crystal's structure and ground state.", "Another structure of this formula, a measured one (COD 1539510) in space group Pmma, lies 44 meV per atom below the crystal.", "The magnetic order is undecided, since the lowest states are too close to rank with confidence.", "Without a U, the gap in r²SCAN of a compound with moments on an open d shell can be several times too narrow."]}, "run_times": {"this_property": ["HSE06 single point (40 atoms, 24 k-points, spin-polarised): 96 s on 16 vCPUs (AMD EPYC).", "HSE06 DFPT permittivity and Born charges with their ground state (40 atoms, 24 k-points, spin-polarised): 55 min on 32 vCPUs (AMD EPYC).", "Together these used 30 vCPU-hours."]}}